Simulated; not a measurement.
{"formula": "Sr2MgAg3Sb4", "space_group": "P-4m2", "property": "relaxed structure and formation energy", "method": {"name": "r²SCAN+rVV10", "program": "dft"}, "notes": ["A learned potential took the relaxation's first steps, and DFT finished it. No distortion of lower symmetry was looked for, except any that an order of spins or orbitals brings, so the crystal may be unstable against one.", "The values with spin–orbit coupling rest on a further run, with no atom moved. All the others leave it out.", "The hull is built from a list of measured and predicted phases of these elements, in the same method. Most of those were relaxed by a learned potential and then loosely by DFT, which in a few left the potential's cell as it was.", "In our tests the cohesive energies of 22 transition metals missed by 0.4 eV per atom on average, and a compound carries its elements' errors in proportion.", "The states at the Fermi level are averaged over about 0.1 eV.", "A label such as Ag1 counts that element's sites, in the structure's order.", "Our list of phases has no other structure of this formula, so none was compared."], "structure": {"cell": {"a": 4.729, "c": 11.802}, "sites": [["Sr", "2g", 0, 0.5, 0.2629], ["Mg", "1a", 0, 0, 0], ["Ag", "1b", 0.5, 0.5, 0], ["Ag", "2g", 0, 0.5, 0.6342], ["Sb", "1c", 0.5, 0.5, 0.5], ["Sb", "1d", 0, 0, 0.5], ["Sb", "2g", 0, 0.5, 0.8613]], "relaxed_in": "r²SCAN+rVV10", "before_relaxation": {"source": "a calculated one from the Alexandria database", "space_group": "P-4m2", "cell": {"a": 4.777, "c": 11.974}, "sites": [["Sr", "2g", 0, 0.5, 0.2618], ["Mg", "1a", 0, 0, 0], ["Ag", "1b", 0.5, 0.5, 0], ["Ag", "2g", 0, 0.5, 0.6351], ["Sb", "1c", 0.5, 0.5, 0.5], ["Sb", "1d", 0, 0, 0.5], ["Sb", "2g", 0, 0.5, 0.8613]]}}, "values": {"formation_energy_eV_per_atom": -0.574, "energy_above_hull_meV_per_atom": 51, "cohesive_energy_eV_per_atom": 3.21, "band_gap_eV": 0.0, "states_at_fermi_level_per_eV_per_atom": 0.11, "unenhanced_sommerfeld_coefficient_mJ_per_K2_per_mol_of_atoms": 0.27, "density_g_per_cm3": 6.36, "volume_Å3_per_atom": 26.39, "magnetic_order": "none", "formation_energy_with_spin_orbit_eV_per_atom": -0.574, "band_gap_with_spin_orbit_eV": 0.0, "states_at_fermi_level_with_spin_orbit_per_eV_per_atom": 0.12, "dimensions_of_bonding": 3, "is_polar": false, "nearest_neighbours_Å": {"Ag–Sb": 2.68, "Mg–Sb": 2.88, "Sr–Ag": 3.56}, "neighbours": {"Sr": "6 Ag (4 at 3.56 and 2 at 3.90 Å), 8 Sb (4 at 3.65 and 4 at 3.66 Å) and 2 Mg at 3.90 Å", "Mg": "4 Sb at 2.88 Å, 4 Ag at 3.34 Å and 4 Sr at 3.90 Å", "Ag1": "4 Sb at 2.88 Å, 4 Mg at 3.34 Å and 4 Sr at 3.90 Å", "Ag2": "5 Sb (1 at 2.68 and 4 at 2.85 Å) and 4 Sr at 3.56 Å", "Sb1 and Sb2": "4 Ag at 2.85 Å, 4 Sb at 3.34 Å and 4 Sr at 3.66 Å [distorted cuboctahedron]", "Sb3": "3 Ag (1 at 2.68 and 2 at 2.88 Å), 2 Mg at 2.88 Å and 4 Sr at 3.65 Å"}, "lowest_mixture_of_other_formulas": [{"formula": "SrAgSb", "space_group": "P6_3/mmc", "share_of_atoms": 0.45, "formation_energy_eV_per_atom": -0.87, "structure_is_by_analogy": true}, {"formula": "SrMg2Sb2", "space_group": "P-3m1", "share_of_atoms": 0.25, "formation_energy_eV_per_atom": -0.931, "structure_is_from": "the Materials Project"}, {"formula": "Ag", "share_of_atoms": 0.15}, {"formula": "Sb", "share_of_atoms": 0.15}], "energy_above_that_mixture_meV_per_atom": 51}, "notes_on_the_results": {"notes": ["The formation energy is relative to fcc Sr (ferromagnetic in r²SCAN+rVV10, unlike the real metal; the moments lower that metal by about 8 meV per Sr atom), hcp Mg, fcc Ag and rhombohedral Sb.", "No lower state came from starting with parallel spins."], "on_the_method": {"known_error": "On compounds with a large volume per atom in our tests, it missed measured formation enthalpies by 0.06 eV per atom and volumes by 1.7% on average. Its competing phases and elements may have used any of our builds. Put on one zero, their energies agreed within 0.13 meV per atom in nine of ten, but about one magnetic run in fifty ended in another state."}}, "run_times": {"relaxation_and_ground_state": ["The learned potential PET-MAD, first guess at the structure, which DFT may not use (10 atoms): 9 s on 4 vCPUs (Intel Xeon).", "r²SCAN+rVV10 single point, 5 runs (10 atoms): from 13 s (32 k-points, spin-polarised) to 28 s (384 k-points) on 4 vCPUs (AMD EPYC), summing to 95 s.", "r²SCAN+rVV10 relaxation (10 atoms, 144 k-points, 6 steps): 16 s on 16 vCPUs (AMD EPYC).", "r²SCAN+rVV10 single point with band energies (10 atoms, 196 k-points, bands at 104 k-points): 17 s on 16 vCPUs (AMD EPYC).", "r²SCAN+rVV10 single point with density of states (10 atoms, 72 k-points, 576-point k-mesh for the density of states): 12 s on 16 vCPUs (AMD EPYC).", "r²SCAN+rVV10+SOC single point with density of states (10 atoms, 72 k-points, 576-point k-mesh for the density of states): 29 s on 16 vCPUs (AMD EPYC).", "Together these used 27 vCPU-minutes."]}}